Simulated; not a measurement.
{"formula": "KBaScF6", "space_group": "P-31c", "property": "band gap", "method": {"name": "HSE06, without phonons or spin–orbit coupling, but for the values that name the coupling", "program": "dft"}, "values": {"band_gap_eV": 8.81, "gap_type": "direct", "valence_top_at": "Γ", "conduction_bottom_at": "Γ", "least_direct_gap_eV": 8.81, "band_gap_with_spin_orbit_eV": 8.81}, "structure": {"cell": {"a": 6.17, "c": 10.209}, "sites": [["K", "2c", "1/3", "2/3", 0.25], ["Ba", "2b", 0, 0, 0], ["Sc", "2d", "2/3", "1/3", 0.25], ["F", "12i", 0.0698, 0.3871, 0.6388]], "relaxed_in": "r²SCAN", "starting_structure": "a calculated one from the Alexandria database"}, "ground_state": {"method": "r²SCAN", "program": "dft", "energy_above_hull_meV_per_atom": 69, "band_gap_eV": 7.43, "magnetic_order": "none"}, "notes_on_the_results": {"notes": ["Spin–orbit coupling doesn't change the gap in r²SCAN on this structure, and so is taken not to change HSE06's."], "on_the_method": {"known_error": "In our tests on 19 halides to which it gave over 6 eV, HSE06 was 2 eV narrower than the measured gap on average."}}, "run_times": {"this_property": ["HSE06 single point with band energies (18 atoms, 18 k-points, bands at 3 k-points): 26 s on 16 vCPUs (Intel Xeon).", "r²SCAN+SOC single point with band energies (18 atoms, 48 k-points, with a search for the band edges over many further k-points): 21 s on 16 vCPUs (Intel Xeon).", "Together these used 13 vCPU-minutes.", "Of these, the runs added for a study of the band edges with spin–orbit coupling (methods run: r²SCAN+SOC) used 5.6 vCPU-minutes.", "A calculation may also rest on runs that weren't added for it."]}}